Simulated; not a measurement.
{"formula": "PbUO4", "space_group": "Pbcm", "property": "large polarons", "method": {"name": "r²SCAN, by Fröhlich's model and Feynman's solution of it, from the band masses, the Born charges and the vibrations at Γ", "program": "dft", "known_error": "In our tests on six simple semiconductors and halides, the electrons' coupling lay within 20% of the value that follows from measurements in five (listed by Devreese, arXiv:cond-mat/0004497) and was half of it in CuCl (whose measured phonon we took from memory), and holes, edges of d or f bands and compounds of Pb, Bi or Po weren't tested."}, "notes": ["Spin–orbit coupling is left out. Where an edge is made of the levels of Pb or U, other than s levels, it can change that carrier's mass severalfold, and the other values change with the mass.", "Masses are in electron masses, at the polar phonons' energy from each band edge, and α is the Fröhlich coupling. The model leaves out short-range forces, which can trap a carrier whatever its α.", "Here k is in the reciprocal vectors of the cell that is given.", "The remaining notes are on the crystal's structure and ground state.", "Where empty 5f levels set the gap, that in r²SCAN can be far narrower than a hybrid functional's, and we haven't tested it against measurement.", "With spin–orbit coupling a gap in r²SCAN is usually too narrow, so it needn't be nearer the real one than the gap without."], "values": {"electron_frohlich_coupling": null, "electron_polaron_binding_meV": null, "electron_polaron_mass_m_e": null, "hole_frohlich_coupling": 2.86, "hole_polaron_binding_meV": 129, "hole_polaron_mass_m_e": 1.7, "mean_longitudinal_polar_phonon_meV": 44}, "structure": {"cell": {"a": 5.586, "b": 7.98, "c": 8.248}, "sites": [["Pb", "4d", 0.4947, 0.2049, 0.25], ["U", "4a", 0, 0, 0], ["O", "4c", 0.8425, 0.25, 0], ["O", "4d", 0.1357, 0.0395, 0.25], ["O", "8e", 0.2963, 0.0863, 0.5782]], "relaxed_in": "r²SCAN", "starting_structure": "a calculated one from the Materials Project"}, "ground_state": {"method": "r²SCAN", "program": "dft", "energy_above_hull_meV_per_atom": 0, "magnetic_order": "none"}, "notes_on_the_results": {"notes": ["ε∞ is 5.51 and ε₀ is 34.4, and 1/ε∞ − 1/ε₀, as a mean over directions, is 0.151. The longitudinal polar modes that screen most lie between 13 and 95 meV. One mean stands for them only roughly.", "Electrons, at Γ: the conductivity mass is 16, and α uses ⟨√m⟩² = 18, over 2 bands. Summed over the polar modes, α is 12.25, and with a mean phonon of 44 meV the length √(ħ/2mω) is 2.2 Å. The polaron is bound by 834 meV, and its mass is 12000. With the band's anisotropy, the coupling is taken to add to the polaron's mass as α = 14.92 would in a round band. The bands' mixing, which is left out, would make the polaron heavier. By direction and band, the masses run from about 7.6 to 45 or more, so one mass stands for them only roughly. The polaron's binding and mass are unsure, since so strongly coupled a carrier may well trap itself and hop, which a large polaron's model doesn't describe. None of these numbers for the electrons counts as a value, since in r²SCAN another valley at the zone-boundary point k = (0.5, 0, 0), or a flat stretch of the band, lies within 0.05 eV of their edge, and the model leaves that out.", "Holes, at the zone-boundary point k = (0.5, 0, 0): the conductivity mass is 0.94, and α uses ⟨√m⟩² = 0.95. Summed over the polar modes, α is 2.86, and with a mean phonon of 43 meV the length √(ħ/2mω) is 9.6 Å. The polaron is bound by 129 meV, and its mass is 1.7."]}, "run_times": {"this_property": ["r²SCAN DFPT Γ-point phonons, permittivity and Born charges with their ground state (24 atoms, 48 k-points, 192-point k-mesh for the field's response in a reduced basis): 17 min on 16 vCPUs (AMD EPYC).", "r²SCAN single point with band energies, 2 runs (24 atoms, 24 k-points, bands at 56 k-points): 13 s each on 16 vCPUs (AMD EPYC).", "r²SCAN single point with band energies, 2 runs (24 atoms, 24 k-points, bands at 4 k-points): 14 to 17 s each on 4 vCPUs (AMD EPYC).", "Together these used 4.6 vCPU-hours."]}}